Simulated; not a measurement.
{"formula": "Fe3Ni4", "space_group": "I4/mmm", "property": "Bader charges", "method": {"name": "r²SCAN, with Bader's analysis of the density", "program": "our DFT code", "known_error": "In our tests on over 100 crystals, our DFT code's and VASP's mean charges of an element differed by 0.01 e in the median, and by about 0.3 e at most, in perchlorates, where our DFT code's match a calculation with all the electrons."}, "notes": ["Sites are numbered by element in the order of the structure's list, and are given only where an element's atoms differ by 0.05 e or more.", "A Bader charge is not an oxidation state: in a salt it's usually smaller, and in an alloy it also counts how the atoms share the space.", "Our own script averages the atoms' charges, and gives any maximum of the density on a bond between two like atoms of a non-metal or metalloid to those atoms.", "Electrons between the atoms, as in an electride, count as an atom's unless the density has a maximum there.", "The remaining notes are on the crystal's structure and ground state.", "r²SCAN puts the magnetic metals Cr, Fe and Co too low in energy beside many of their compounds, so one that has been made can seem unstable, most of all where that element is among its competing phases.", "r²SCAN can give a metal moments that are too large, or that the real one lacks, and can choose the wrong order."], "values": {"mean_charges_e": {"Fe": 0.32, "Ni": -0.24}, "charges_of_unlike_sites_e": {"Fe1": 0.46, "Fe2": 0.25}, "mean_basin_volumes_Å3": {"Fe": 10.8, "Ni": 11.5}}, "structure": {"cell": {"a": 2.864, "c": 19.102}, "sites": [["Fe", "2a", 0, 0, 0], ["Fe", "4e", 0, 0, 0.2892], ["Ni", "4e", 0, 0, 0.1429], ["Ni", "4e", 0, 0, 0.4316]], "relaxed_in": "r²SCAN", "starting_structure": "a calculated one from the Alexandria database"}, "ground_state": {"method": "r²SCAN", "program": "our DFT code", "energy_above_hull_meV_per_atom": 84, "magnetic_order": "ferromagnetic"}, "notes_on_the_results": {"notes": ["The remaining notes are on the crystal's structure and ground state.", "Another structure of this formula, one from Alexandria in space group Immm, lies 62 meV per atom below the crystal."]}, "run_times": {"this_property": ["Our DFT code, r²SCAN single point with Bader charges (7 atoms, 1,152 k-points, spin-polarised): 82 s on 4 vCPUs (AMD EPYC)."]}}